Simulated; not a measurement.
{"formula": "Ag2BeSnSe4", "space_group": "I-42m", "property": "Raman spectrum", "method": {"name": "harmonic modes at Γ, from force constants by displacements in r²SCAN+rVV10, and Born charges and Raman tensors by perturbation theory in r²SCAN, with Placzek's formula for a powder's areas at 532 nm and 300 K, off resonance", "program": "The DFT code, with our own scripts for the modes, their symmetries and their areas", "known_error": "In our tests on 40 insulators, half of 110 measured Raman lines were met within 1.4%, and nine in ten within 7%."}, "notes": ["Strongest means of largest area. Widths aren't calculated, and a narrow line may stand taller.", "Only a few kinds of bond are examined in naming a mode's motion, so it may also stretch others.", "Stability away from Γ wasn't calculated.", "The values leave out spin–orbit coupling.", "The remaining notes are on the crystal's structure and ground state.", "The ground state's two gaps alone don't show whether spin–orbit coupling has inverted the bands.", "r²SCAN+rVV10 puts Cu's and Ag's filled d levels too high, so such a compound's gap is typically 0.6 to 1.1 eV too narrow, and can close."], "caution": "Some of these results are doubtful; see the notes after them.", "structure": {"cell": {"a": 5.52, "c": 12.643}, "sites": [["Ag", "4d", 0, 0.5, 0.25], ["Be", "2a", 0, 0, 0], ["Sn", "2b", 0, 0, 0.5], ["Se", "8i", 0.2254, 0.2254, 0.1116]], "relaxed_in": "r²SCAN+rVV10", "starting_structure": "a calculated one, made by putting other elements into a structure from the Materials Project or the Crystallography Open Database and relaxing it with the learned potential PET-OMat"}, "values": {"lines_allowed_by_symmetry": 14, "strongest_line_cm-1": null, "strongest_line_percent_of_area": null, "strongest_line_efficiency_1e-9_per_cm_per_sr": null, "total_efficiency_1e-9_per_cm_per_sr": null, "lines": [{"frequency_cm-1": 39, "symmetry": "E", "area_percent_of_strongest": null, "kinetic_energy_and_motion": "Ag 43%, Se 31%, Sn 25%"}, {"frequency_cm-1": 48, "symmetry": "B1", "area_percent_of_strongest": null, "kinetic_energy_and_motion": "Ag 73%, Se 27%"}, {"frequency_cm-1": 54, "symmetry": "E", "area_percent_of_strongest": null, "kinetic_energy_and_motion": "Ag 85%"}, {"frequency_cm-1": 91, "symmetry": "B2", "area_percent_of_strongest": null, "kinetic_energy_and_motion": "Se 47%, Sn 42%"}, {"frequency_cm-1": 137, "symmetry": "E", "area_percent_of_strongest": null, "kinetic_energy_and_motion": "Se 68%, Ag 25%; stretches Ag–Se"}, {"frequency_cm-1": 146, "symmetry": "B2", "area_percent_of_strongest": null, "kinetic_energy_and_motion": "Ag 59%, Se 38%; stretches Ag–Se"}, {"frequency_cm-1": 160, "symmetry": "E", "area_percent_of_strongest": null, "kinetic_energy_and_motion": "Se 80%, Ag 15%; bends BeSe₄ groups"}, {"frequency_cm-1": 184, "symmetry": "A1", "area_percent_of_strongest": null, "kinetic_energy_and_motion": "Se 100%; stretches Be–Se symmetrically"}, {"frequency_cm-1": 193, "symmetry": "A1", "area_percent_of_strongest": null, "kinetic_energy_and_motion": "Se 100%; bends BeSe₄ groups"}, {"frequency_cm-1": 197, "symmetry": "B1", "area_percent_of_strongest": null, "kinetic_energy_and_motion": "Se 73%, Ag 27%; bends BeSe₄ groups"}, {"frequency_cm-1": 218, "symmetry": "E", "area_percent_of_strongest": null, "kinetic_energy_and_motion": "Se 55%, Sn 44%; stretches Sn–Se"}, {"frequency_cm-1": 223, "symmetry": "B2", "area_percent_of_strongest": null, "kinetic_energy_and_motion": "Se 61%, Sn 38%; stretches Sn–Se"}, {"frequency_cm-1": 409, "symmetry": "E", "area_percent_of_strongest": null, "kinetic_energy_and_motion": "Be 95%; stretches Be–Se antisymmetrically"}, {"frequency_cm-1": 498, "symmetry": "B2", "area_percent_of_strongest": null, "kinetic_energy_and_motion": "Be 93%; stretches Be–Se antisymmetrically"}], "optical_modes_by_where_symmetry_allows_them": {"Raman": "2A1 + 2B1", "Raman and infrared": "4B2 + 6E", "neither Raman nor infrared": "A2"}, "mean_electronic_permittivity": null}, "ground_state": {"method": "r²SCAN+rVV10", "program": "dft", "energy_above_hull_meV_per_atom": 54, "magnetic_order": "none"}, "notes_on_the_results": {"notes": ["In r²SCAN+rVV10 the crystal has almost no gap, so any laser would be in resonance.", "In r²SCAN+rVV10 the least direct gap is only 0.16 eV, under our limit of 0.3 eV, below which the response to a field may not be converged.", "In r²SCAN+rVV10 the least direct gap is only 0.16 eV, under our limit of 0.7 eV, below which a response of third order depends strongly on the gap, and may not be converged. So the lines' areas, the permittivity and any longitudinal frequency are unsettled, and nothing that rests on them counts as a value.", "Its lines under 50 cm⁻¹ aren't counted among the strongest, in the shares or in the efficiencies. They lie close to the laser's own line, and their areas go nearly as the inverse square of an unsure frequency. As calculated, and in percent of the strongest line above 50 cm⁻¹, those areas are 5 at 39 and under 1 at 48 cm⁻¹.", "By the unsettled areas, the line of largest area above 50 cm⁻¹, at 184 cm⁻¹ and of symmetry A1, has an efficiency of 350656 × 10⁻⁹ per cm and steradian, and 48% of the area of all the transverse lines above 50 cm⁻¹. Together, they have 724219 × 10⁻⁹ per cm and steradian.", "In the vibration at 184 cm⁻¹, with the largest move of an atom taken as 0.1 Å, the first-order changes of length include +0.08 Å for Be–Se (2.26 Å long) and −0.08 Å for Sn–Se (2.57 Å long).", "With a least direct gap of only 0.16 eV in r²SCAN+rVV10, the Raman strengths are rough, and in our test a gap of 1.2 eV gave ZnO the wrong strongest line. They grow fast as a gap narrows, so any error in the gap shows in them, and a laser of 2.33 eV that is near the real gap, or above it, gives other strengths, by resonance.", "Polar modes are given at their transverse frequencies, with only the Raman area that is scattered within about 15 cm⁻¹ of those. Their longitudinal and oblique waves scatter at other frequencies, up to 506 cm⁻¹, and are left out of the lines, the total and the shares."]}, "run_times": {"this_property": ["r²SCAN+rVV10 finite-difference Γ-point phonons with their ground state (8 atoms, 200 k-points): 94 s on 16 vCPUs (AMD EPYC).", "r²SCAN+rVV10 finite-difference Γ-point phonons with their ground state (8 atoms, 864 k-points): 4.5 min on 16 vCPUs (AMD EPYC).", "r²SCAN DFPT permittivity and Born charges with their ground state (8 atoms, 200 k-points, 600-point k-mesh for the density and further k-points of its own for the field's response): 4.6 min on 4 vCPUs (Intel Xeon Platinum 8375C).", "r²SCAN DFPT Raman tensors and χ⁽²⁾ with their ground state (8 atoms, 4×4×4 k-mesh, 8×8×8 k-mesh for the density and further k-points of its own for the field's response): 12 min on 16 vCPUs (AMD EPYC).", "Together these used 5.1 vCPU-hours."]}}